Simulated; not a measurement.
{"formula": "Ti2InN", "space_group": "P6_3/mmc", "property": "lattice thermal conductivity", "of": {"temperature_K": 600}, "method": {"name": "the phonons' Boltzmann equation with three-phonon, four-phonon and isotope scattering but none by electrons, and wave-like tunnelling between branches, on forces from r²SCAN", "program": "The DFT code, phono3py 4.13 and FourPhonon 1.3, with our own scripts for the force constants", "known_error": "In our test on six metals, against the lattice's part in published calculations that have the electrons' scattering, three came within 15% and three were about 2 to 4 times too high, and four carbides and nitrides that we checked for their high values were 4 to 9 times too high."}, "notes": ["The crystal is taken as perfectly ordered, and any mixing of its elements on one kind of site, as in a solid solution, would usually lower the conductivity, and greatly if their masses differ widely.", "The conductivity is a mean over directions, for the perfect lattice as it is at 0 K, whether or not that survives to this temperature.", "The force constants were fitted to the forces in 78 randomly displaced supercells, without the long-range forces of Born charges, which need a gap.", "In r²SCAN the crystal has no gap, or one of under 0.1 eV. Heat that electrons carry, which is most of a good metal's, is left out, and so is their scattering of phonons. In our test, InAs, InSb and black phosphorus, whose calculated gaps are under 0.1 eV, came within 13% of their measured conductivities. Cu, TiC and θ-TaN came within 15% of the lattice's part in published calculations that have that scattering, but W was 4 times as high. Al was about 2 to 3.5 times as high as published even without it.", "The strongest bonds set the cubic forces' share, which says little of a loosely held atom.", "The carriers' medians are weighted by the heat that each mode carries, and that of the free path needn't be the product of the other two. These medians follow whichever modes still carry the heat, so more scattering can raise them.", "The carriers' speed along a direction is only its part that way, and the figures that name no direction are of the mean.", "Branches are counted from the lowest at each wavevector.", "The phonons' mesh has 1,083 wavevectors, and a listed mode's share of the heat is that of all its equivalent wavevectors together. The modes nearest Γ also stand for the longer waves that the mesh misses, so their shares, and those of the lowest frequencies, depend on the mesh.", "Tunnelling between branches is in the conductivity, and is left out of the shares of the heat and of the medians. Tunnelling isn't calculated again for any figure in grains, with one isotope or without four-phonon scattering.", "The grains' walls are taken to scatter every phonon.", "The heat capacity and the diffusivity too are the vibrations' alone.", "The supercells' electrons are smeared by 0.2 eV, which weakens any anomaly that comes from the Fermi surface.", "Wavevectors q are in the reciprocal axes of the conventional cell."], "values": {"conductivity_W_per_m_K": 8.8, "conductivity_by_axis_W_per_m_K": {"a": 11, "b": 11, "c": 4.1}, "isotopically_pure_conductivity_W_per_m_K": 9.0, "conductivity_in_100_nm_grains_W_per_m_K": 6.5, "lattice_thermal_diffusivity_mm2_per_s": 3.2, "isochoric_heat_capacity_MJ_per_m3_K": 2.75, "heat_carriers": {"median_free_path_nm": 14, "median_speed_km_per_s": 3.0, "median_lifetime_ps": 5.7, "percent_of_heat_capacity_that_carries_half_the_heat": 4.1}, "heat_carriers_along_the_best_direction": {"median_speed_km_per_s": 2.1, "median_lifetime_ps": 4.8, "percent_of_heat_capacity_that_carries_half_the_heat": 3.3}, "heat_carriers_along_the_worst_direction": {"median_speed_km_per_s": 2.7, "median_lifetime_ps": 21, "percent_of_heat_capacity_that_carries_half_the_heat": 0.13}, "frequency_below_which_heat_is_carried_cm-1": {"50%": 107, "90%": 219}, "percent_of_heat_by_frequency_cm-1": {"0 to 25": 4, "25 to 50": 18, "50 to 75": 12, "75 to 100": 12, "100 to 125": 13, "125 to 150": 10, "150 to 175": 7, "175 to 200": 7, "200 to 225": 8, "225 to 250": 4, "over 250": 4}, "percent_of_heat_by_branch": {"1": 17, "2": 13, "3": 12, "4": 7, "5": 10, "6": 4, "7 to 24": 37}, "modes_that_carry_the_most_heat": [{"branch": 3, "at": "q = (1/19, 0, 0)", "equivalent_wavevectors": 6, "frequency_cm-1": 41, "speed_km_per_s": 5.8, "lifetime_ps": 37, "percent_of_heat": 4.6}, {"branch": 1, "at": "q = (1/19, 0, 0)", "equivalent_wavevectors": 6, "frequency_cm-1": 25, "speed_km_per_s": 3.6, "lifetime_ps": 96, "percent_of_heat": 4.4}, {"branch": 1, "at": "q = (1/19, 0, 1/3)", "equivalent_wavevectors": 12, "frequency_cm-1": 37, "speed_km_per_s": 3.4, "lifetime_ps": 47, "percent_of_heat": 4.3}, {"branch": 3, "at": "q = (0, 0, 1/3)", "equivalent_wavevectors": 2, "frequency_cm-1": 50, "speed_km_per_s": 6.2, "lifetime_ps": 43, "percent_of_heat": 3.0}, {"branch": 5, "at": "q = (1/19, 0, 1/3)", "equivalent_wavevectors": 12, "frequency_cm-1": 64, "speed_km_per_s": 5.5, "lifetime_ps": 12, "percent_of_heat": 2.7}, {"branch": 2, "at": "q = (1/19, 0, 0)", "equivalent_wavevectors": 6, "frequency_cm-1": 26, "speed_km_per_s": 3.9, "lifetime_ps": 43, "percent_of_heat": 2.5}, {"branch": 2, "at": "q = (1/19, 0, 1/3)", "equivalent_wavevectors": 12, "frequency_cm-1": 39, "speed_km_per_s": 3.4, "lifetime_ps": 22, "percent_of_heat": 1.9}, {"branch": 1, "at": "q = (1/19, 1/19, 1/3)", "equivalent_wavevectors": 12, "frequency_cm-1": 49, "speed_km_per_s": 3.2, "lifetime_ps": 20, "percent_of_heat": 1.3}], "heat_capacity_weighted_anharmonic_linewidth_percent_of_frequency": 1.8, "cubic_forces_at_classical_thermal_displacements_percent_of_harmonic": 20, "four_phonon_percent_of_heat_carrying_phonons_scattering": 11, "tunnelling_percent_of_conductivity": 1}, "structure": {"cell": {"a": 3.072, "c": 14.001}, "sites": [["Ti", "4f", "1/3", "2/3", 0.5795], ["In", "2c", "1/3", "2/3", 0.25], ["N", "2a", 0, 0, 0]], "relaxed_in": "r²SCAN", "starting_structure": "a calculated one from the Materials Project"}, "ground_state": {"method": "r²SCAN", "program": "dft", "energy_above_hull_meV_per_atom": 0, "magnetic_order": "none"}, "notes_on_the_results": {"notes": ["The conductivity would be 17% higher without four-phonon scattering, and 6% lower in the relaxation-time approximation.", "Our own correction for the longest sound waves, which phono3py's mesh samples poorly, gives 10% of the conductivity.", "A separate calculation of its harmonic spectrum, by frozen waves, found no imaginary mode at its own wavevectors."]}, "run_times": {"this_property": ["Drawing of randomly displaced supercells: 1 s on 4 vCPUs (Intel Xeon).", "r²SCAN single point, 82 runs: from 10 s (24 atoms, 48 k-points) to 3.3 min (40 atoms, 30 k-points) on 16 vCPUs, summing to 42 min.", "phono3py and FourPhonon, phonon Boltzmann transport with three-phonon scattering and randomly sampled four-phonon processes, after a fit of force constants to given forces (8 atoms, 1,083 three-phonon q-points): 2.1 min on 16 vCPUs (AMD EPYC).", "Together these used 12 vCPU-hours."]}}